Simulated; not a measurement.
{"formula": "CaAc2InN", "space_group": "P4/mmm", "property": "orbital make-up of the electronic states", "method": {"name": "r²SCAN+rVV10, with Löwdin's projections of the states", "program": "our DFT code", "known_error": "In our tests on 61 crystals, our DFT code and VASP agreed within 0.05 eV on a centre and 1 point on a share nine times in ten, but another choice of orbitals often changes a share by 10 to 60% of itself, and typically moves a centre by 0.1 eV, or by 0.3 for an early metal's d and 0.7 for a metal's p."}, "notes": ["Our DFT code projects the states on free atoms' orbitals, made orthogonal by Löwdin's method, and our own script averages over energy, so counts and shares are approximate.", "A shell's centre is the mean energy of the middle 80% of its filled states, over all its element's atoms, and its marks are the means around their 10% and 90% points. Its count includes its share of the bonds, so a formally empty shell has one too.", "What a shell has below the lowest energy that is counted, as in the 2s bands of N, O and F, is left out, so its count can be short.", "Energies are from the Fermi level, and states are counted down to −12 eV, or −17 for In 5s. A shell may have gaps between its marks, so its centre is a mean and needn't be a level. Weight in a distant band can pull a mark far out, and the centre too.", "Densities of states are of both spins, and are converged to about 5%, except beside narrow peaks and in dips. Those at the Fermi level are averaged over about 0.1 eV, so beside a steep edge they take in its tail.", "The rest of the states lies in shells that aren't named, such as most elements' outer s, or in no orbital, as between the atoms. Most metals' empty p shells aren't projected on, so their neighbours' counts and shares take in part of that weight.", "The empty d shell of Ca is projected on for the shares, and not for the counts.", "The d shells of Ca and Ac are wide enough to take in part of the neighbours' states, so their weight in the filled states and at the Fermi level can be too high.", "The f shell of Ac is empty in the free atom, so its count is mixed in from other states, and its weight in the filled states and at the Fermi level depends much on the projection.", "These states are calculated without spin–orbit coupling, which would split In 5p."], "values": {"filled_shells": {"Ac 6d": {"electrons_per_atom": 1.9, "centre_eV": -1.88, "lower_mark_eV": -4.5, "upper_mark_eV": -0.4}, "Ac 5f": {"electrons_per_atom": 0.3, "centre_eV": -2.01, "lower_mark_eV": -4.4, "upper_mark_eV": -0.5}, "In 5s": {"electrons_per_atom": 1.2, "centre_eV": -5.1, "lower_mark_eV": -5.6, "upper_mark_eV": -4.0}, "In 5p": {"electrons_per_atom": 2.4, "centre_eV": -1.02, "lower_mark_eV": -2.1, "upper_mark_eV": -0.3}, "N 2p": {"electrons_per_atom": 4.1, "centre_eV": -2.71, "lower_mark_eV": -3.7, "upper_mark_eV": -1.6}}, "states_at_the_fermi_level_per_eV_per_atom": 0.18, "mean_states_per_eV_per_atom_in_ranges_from_the_fermi_level": {"−1.5 to 0 eV": 0.63, "−0.3 to 0 eV": 0.35, "0 to 0.3 eV": 0.22, "0 to 1.5 eV": 0.5}, "shares_at_the_fermi_level_percent": {"Ac 6d": 51, "In 5p": 29, "Ca 3d": 8, "Ac 5f": 6, "N 2p": 1, "In 5s": 1, "the rest": 4}, "states_at_the_fermi_level_per_eV_per_atom_of_its_element": {"Ca 3d": 0.07, "Ac 6d": 0.23, "Ac 5f": 0.026, "In 5s": 0.005, "In 5p": 0.26, "N 2p": 0.008}}, "structure": {"cell": {"a": 5.338, "c": 4.971}, "sites": [["Ca", "1a", 0, 0, 0], ["Ac", "2e", 0, 0.5, 0.5], ["In", "1c", 0.5, 0.5, 0], ["N", "1b", 0, 0, 0.5]], "relaxed_in": "r²SCAN+rVV10", "starting_structure": "a calculated one from the Alexandria database"}, "ground_state": {"method": "r²SCAN+rVV10", "program": "our DFT code", "energy_above_hull_meV_per_atom": 0, "magnetic_order": "none"}, "notes_on_the_results": {"notes": ["Within 1.5 eV of the Fermi level the density of states, per eV and atom and averaged over about 0.1 eV, is highest (1.06) at −0.95 eV. It stays above half of that from −1.18 to −0.23 eV. Within 1.5 eV of the Fermi level it is lowest (0.15) at +0.05 eV."]}, "run_times": {"this_property": ["Our DFT code, r²SCAN+rVV10 single point with density of states, 2 runs (5 atoms, 7×7×7 k-mesh, 1,872-point k-mesh for the density of states): 55 s each on 4 vCPUs (Intel Xeon).", "Of these, the runs added for the analysis of the shells (methods run: r²SCAN+rVV10) used 3.7 vCPU-minutes.", "Of these, the runs added for the analysis of the Fermi level (methods run: r²SCAN+rVV10) used 3.7 vCPU-minutes.", "A calculation may also rest on runs that weren't added for it."]}}